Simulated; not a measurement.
{"formula": "YAuZn4", "space_group": "P-6m2", "property": "optical response and colour of a metal", "method": {"name": "r²SCAN", "program": "dft", "known_error": "In our tests on 21 metals, its reflectance near 633 nm missed the measured one by 4 percentage points in the median, but by 19 to 28 in copper, TiN and AuAl₂, and in an earlier test by 38 in VN."}, "notes": ["The spectrum is that of independent particles, without local fields or spin–orbit coupling. The free electrons' damping isn't calculated, but taken as 0.1 eV. The transitions between bands are smeared by 0.1 eV, and their lifetimes, which would smooth peaks and dips, are left out.", "A reflectance is a flat surface's at normal incidence, and the colour is that of its mirror reflection in daylight. They and ε are means over polarisations. The film is free-standing and has that mean ε, and the sunlight is AM1.5G. The sphere is far smaller than the wavelength, and a value for a range is a mean over photon energy. The dip is the lowest clear local minimum from 390 to 750 nm, and its place is only rough.", "The lowest plasmon is taken as the first energy at which ε₁ rises through zero with an ε₂ under 2, or under 5 if that zero is sharp. The strongest peak of energy loss can lie far higher. Over 8 eV ε₁ often grazes zero, so the plasmon can be many eV wide, and another zero could have counted. Its energy hasn't been tested against measurement."], "structure": {"cell": {"a": 5.27, "c": 4.307}, "sites": [["Y", "1a", 0, 0, 0], ["Au", "1c", "1/3", "2/3", 0], ["Zn", "1e", "2/3", "1/3", 0], ["Zn", "3k", 0.5028, 0.4972, 0.5]], "relaxed_in": "r²SCAN", "starting_structure": "a calculated one, made by putting other elements into a structure from the Materials Project or the Crystallography Open Database and relaxing it with the learned potential PET-OMat"}, "values": {"unscreened_plasma_energy_of_free_electrons_eV": 5.03, "least_unscreened_plasma_energy_over_polarisations_eV": 4.64, "polarisation_of_plasmon_and_onset": "along c", "lowest_plasmon_eV": 11.46, "interband_onset_eV": null, "reflectance_percent": {"450 nm": 53, "550 nm": 50, "633 nm": 56, "650 nm": 56}, "permittivity_at_633_nm": {"ε1": -3.1, "ε2": 17}, "dip_in_reflectance": {"wavelength_nm": 490, "reflectance_percent": 48}, "interband_ε2": {"0.5 eV": 98, "0.75 eV": 57, "1 eV": 23, "1.25 eV": 20, "1.5 eV": 15, "2 eV": 16, "3 eV": 17, "5 eV": 7.9}, "plasmonic_quality_−ε1/ε2_at_633_nm": 0.18, "colour_CIELAB": {"L*": 77, "a*": 4, "b*": -1, "C*": 4}, "sunlight_absorbed_by_an_opaque_piece_percent": 38, "daylight_through_a_10_nm_film_percent": 28, "width_of_hyperbolic_range_eV": 0.0, "absorption_of_a_small_sphere_in_water_um2_per_um3": {"400 to 700 nm": 15, "700 to 1350 nm": 6.4}, "mean_interband_ε2_from_800_to_2500_nm": 40}, "ground_state": {"method": "r²SCAN", "program": "dft", "energy_above_hull_meV_per_atom": 17, "magnetic_order": "none"}, "notes_on_the_results": {"notes": ["The free electrons' plasma energy is 5.03 eV (4.6 across c and 5.7 along c). The plasmon is given for light polarised along c, where the crystal conducts best. That polarisation's ε₁ first rises through zero at 1.64 eV, but with an ε₂ of 17 that is too damped to count as a plasmon. The lowest zero that is sharp, or has little loss, is the plasmon at 11.46 eV.", "For light polarised along c, the ε₂ of the transitions between bands is already over 1 at 0.3 eV, the lowest energy that is looked at, so no onset is given. A clear window, in which it stays under 1 just above the plasmon, is looked for only where the plasmon lies under 5 eV.", "At 633 nm, depending on the polarisation, it reflects 53% across c and 61% along c, a contrast of 8 points.", "The absorption of a small sphere of it in water has no strong, clear peak between 0.5 and 5 eV, but rises to 67 μm² per μm³ by 5 eV. The sphere's plasmon needs ε₁ near −3.5 and a small ε₂.", "From 3.72 eV to 3.89 eV, ε₁ is negative for one polarisation and positive for another, and that is the widest of several such stretches. But to count as hyperbolic it has to be larger in size than ε₂ in both, and no such range is 0.05 eV wide. Within that stretch it comes nearest at 3.80 eV, where ε is −4.8 + 11i across c and 0.64 + 11i along c."]}, "run_times": {"this_property": ["r²SCAN single point with independent-particle optics (6 atoms, 640 k-points, 77 bands, k·p interpolation between the k-points): 61 s on 4 vCPUs (AMD EPYC)."]}}